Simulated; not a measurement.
{"formula": "GaTeI", "space_group": "Pmn2_1", "property": "relaxed structure and formation energy", "method": {"name": "r²SCAN+rVV10", "program": "dft", "known_error": "On layered crystals in our tests, it missed measured formation enthalpies by 0.08 eV per atom and volumes by 1.9% on average. Its competing phases and elements may have used any of our builds. Put on one zero, their energies agreed within 0.13 meV per atom in nine of ten, but about one magnetic run in fifty ended in another state."}, "notes": ["The values with spin–orbit coupling rest on a further run, with no atom moved. All the others leave it out.", "The hull is built from a list of measured and predicted phases of these elements, in the same method. Most of those were relaxed by a learned potential and then loosely by DFT, which in a few left the potential's cell as it was.", "The formation energy is relative to α-Ga, trigonal Te and solid I₂.", "The gap in r²SCAN+rVV10 is typically 20 to 30% too narrow, by our tests.", "With spin–orbit coupling a gap in r²SCAN+rVV10 is usually too narrow, so it needn't be nearer the real one than the gap without."], "structure": {"cell": {"a": 4.151, "b": 8.437, "c": 5.968}, "sites": [["Ga", "2a", 0, 0.1152, 0], ["Te", "2a", 0, 0.8476, 0.2257], ["I", "2a", 0, 0.3629, 0.2396]], "relaxed_in": "r²SCAN+rVV10", "before_relaxation": {"source": "a calculated one from the Alexandria database", "space_group": "Pmn2_1", "cell": {"a": 4.228, "b": 9.068, "c": 6.094}, "sites": [["Ga", "2a", 0, 0.1086, 0], ["Te", "2a", 0, 0.857, 0.2277], ["I", "2a", 0, 0.3427, 0.2342]]}}, "values": {"formation_energy_eV_per_atom": -0.494, "energy_above_hull_meV_per_atom": 0, "cohesive_energy_eV_per_atom": 2.82, "band_gap_eV": 1.76, "gap_is_direct": false, "least_direct_gap_eV": 2.02, "density_g_per_cm3": 5.15, "volume_Å3_per_atom": 34.83, "magnetic_order": "none", "formation_energy_with_spin_orbit_eV_per_atom": -0.484, "band_gap_with_spin_orbit_eV": 1.49, "least_direct_gap_with_spin_orbit_eV": 1.72, "dimensions_of_bonding": 2, "is_polar": true, "nearest_neighbours_Å": {"Ga–I": 2.53, "Ga–Te": 2.63}, "neighbours": {"Ga": "1 I at 2.53 Å and 3 Te (1 at 2.63 and 2 at 2.66 Å) [GaITe₃ tetrahedron, angles 102 to 115°]", "Te": "3 Ga (1 at 2.63 and 2 at 2.66 Å)", "I": "1 Ga at 2.53 Å"}, "lowest_mixture_of_other_formulas": [{"formula": "Ga3Te3I", "space_group": "Pnma", "share_of_atoms": 0.424, "formation_energy_eV_per_atom": -0.466, "structure_is_from": "the Materials Project"}, {"formula": "GaI3", "space_group": "P2_1/c", "share_of_atoms": 0.364, "formation_energy_eV_per_atom": -0.543, "structure_is_from": "the Materials Project"}, {"formula": "Ga2Te5", "space_group": "I4/m", "share_of_atoms": 0.212, "formation_energy_eV_per_atom": -0.288, "structure_is_from": "the Materials Project"}], "energy_above_that_mixture_meV_per_atom": -38}, "measured": ["Measured on GaTeI (phase not stated): density 4.75 g/cm³."], "notes_on_the_results": {"notes": ["DFT reaches this structure both by itself and after a learned potential has taken the relaxation's first steps. No distortion of lower symmetry was looked for, except any that an order of spins or orbitals brings, so the crystal may be unstable against one.", "Through its 3 Te and 1 I, Ga shares corners with 6 Ga (Ga–Te–Ga 102°).", "The strongest bonds, judged by their lengths, form layers, and the shortest contact between those is Te–I at 4.09 Å.", "Another structure of this formula, one built by analogy with a form of InTeI, in space group P2_1/c, lies 4 meV per atom above the crystal, which counts as a tie, and has nearly the same volume.", "No moments survive from a start with parallel spins.", "The band gap is indirect, from Γ to a point near k = (0, 0, 0.4). The least direct gap lies at Γ. Here k is in the reciprocal axes of the conventional cell."]}, "run_times": {"relaxation_and_ground_state": ["The learned potential PET-MAD, first guess at the structure, which DFT may not use (6 atoms): 9 s on 4 vCPUs (Intel Xeon).", "r²SCAN+rVV10 single point, 3 runs (6 atoms): from 12 s (36 k-points) to 22 s (36 k-points, spin-polarised) on 4 vCPUs (Intel Xeon), summing to 50 s.", "r²SCAN+rVV10 relaxation, 3 runs (6 atoms): from 20 s (36 k-points, 4 steps) to 33 s (48 k-points, 8 steps) on 4 vCPUs (Intel Xeon), summing to 78 s.", "r²SCAN+rVV10 relaxation (6 atoms, 200 k-points, 3 steps): 16 s on 16 vCPUs (Intel Xeon).", "r²SCAN+rVV10 single point with band energies, 2 runs (6 atoms, 48 k-points): 17 s (bands at 15 k-points) and 35 s (bands at 81 k-points) on 4 vCPUs (Intel Xeon).", "r²SCAN+rVV10+SOC single point with band energies, 2 runs (6 atoms, 36 k-points): 6 s (bands at 13 k-points) and 18 s (with a search for the band edges over many further k-points) on 16 vCPUs (Intel Xeon).", "Together these used 23 vCPU-minutes."]}}